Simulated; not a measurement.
{"material": "amorphous SiO₂/largely crystalline HfO₂ with an oxide layer of 75% Sn and 25% Al", "family": "dipole layers between amorphous silica and largely crystalline hafnia", "design": {"dopant": "Sn", "codopant": "Al", "share": 25}, "added_cations_1e14_per_cm2": {"Al": 1.81, "Sn": 5.44}, "method": "Learned potentials made this structure. NEP89 quenched the two films, and PET-MAD relaxed them, and then, with every mass set to 25 u, melted the middle of the stack at 5000 K, held it at 3200 K for 4.5 ps, cooled it to 1400 K in 9 ps and then to 100 K, and relaxed it. r²SCAN at 500 eV (PAW, Γ point, dipole correction) then relaxed it for up to 12 steps, towards 0.12 eV/Å. Atoms tagged 0 stayed where the potentials put them, and those tagged 2 moved as one body. The undoped stacks' and crystalline oxides' values were calculated beforehand in the DFT code, with the same PAW files. A threshold shift is the vacuum step of a blank, which is the same stack with a layer of HfO₂, less this stack's.", "check_against_measurements": "This method missed its check: for six elements, differences between mean shifts were 0.32 V off, where 0.25 was allowed and predicting no change gives 0.44. That supports a large change's direction, and not its size. The other quantities are unchecked. Measured with Al alone, in other stacks: +40 mV for each 10¹⁴/cm² (Suarez-Segovia et al., IEEE Electron Device Letters), and +0.12 V for 0.56 nm of its oxide (Zheng et al., IEEE Transactions on Electron Devices, 2022). No measured shift was compared for Sn.", "limits": "There is no silicon channel, gate metal or fixed charge, and the layer was put at the interface by hand. The potentials have no explicit long-range electrostatics. PET-MAD's energies favour large dipoles more than r²SCAN's do, so it probably exaggerates differences between layers. The slab's free faces can set its gap. The melt's height is fixed by an assumed volume for each oxide, which the added thickness mostly repeats.", "note": "This is one small glass. Its step scatters from glass to glass by 0.6 to 1.2 V, depending on the layer, so only the mean of many is a prediction. A state's shares are as the DFT code divides it among the atoms, and another division would give other shares.", "zero_of_the_shifts": "The blank only adds HfO₂ to HfO₂, which should shift nothing, yet its vacuum step lies 0.26 ± 0.05 V from that of the stack with no layer, for an unknown cause. So the zero of these shifts is unsure by about that much, and those from the blank were mostly more negative than the measured ones.", "threshold_shift_of_all_cells_V": {"mean": 0.015, "standard_error": 0.067, "cells": 117, "mean_from_the_stack_with_no_layer": 0.282}, "r2SCAN": {"vacuum_step_hafnia_less_silica_eV": -1.186, "slab_gap_eV": 2.796, "highest_filled_state_shares": {"O": 0.56, "Si": 0.03, "Hf": 0.01, "Sn": 0.4, "Al": 0.0}, "lowest_empty_state_shares": {"O": 0.58, "Si": 0.03, "Hf": 0.05, "Sn": 0.33, "Al": 0.01}, "threshold_shift_V": -0.407, "largest_force_left_eV_per_angstrom": 0.076, "dopants": {"Al": {"effective_coordination_number": 3.88, "oxygen_bond_angstrom": 1.772, "share_of_its_oxygens_on_Si": 0.5, "share_of_its_oxygens_on_Hf": 0.5}, "Sn": {"effective_coordination_number": 4.7, "oxygen_bond_angstrom": 2.066, "share_of_its_oxygens_on_Si": 0.36, "share_of_its_oxygens_on_Hf": 0.55}}, "Si_O_Si_bridges": 42, "oxygens_on_one_Si": 12, "O_O_bonds": 1}, "structure_from_the_learned_potentials": {"cell_angstrom": [10.5, 10.5, 29.0], "elements": "O O O Si O O Si O O Si Si Si O O Si Si O Si O Si O Si Si Si O O Si O Si O O O Si Si O O Si O O Si O O Si O O O O O O O O O O Si O Si Si O O Si O O O O O O O O Si O O O O O O O Hf Hf Hf Hf Hf Hf O Hf O Hf O O O O Hf O Hf O O O Hf O O Hf O O O O O O Hf Hf O O O O Hf Hf O O O O O O O O O O Hf O O O O O Hf Hf Hf Hf O Hf O Hf O O O O O Hf O O O O Sn Al Sn O Al O O O O O O O O O Sn Sn O Sn Sn", "tags": "10010000100000111011110111110010001010000100001011110011000110000111010121122221211111121222112222112211111121212121211121222121221122221212122111111111111111111111111", "positions_angstrom": [[3.265, 4.409, 16.563], [1.394, 6.51, 7.488], [8.62, 4.161, 5.23], [9.692, 7.931, 10.981], [8.257, 10.079, 8.77], [5.277, 7.773, 5.702], [3.845, 8.242, 6.27], [9.301, 0.424, 6.668], [4.853, 8.334, 10.263], [4.896, 7.31, 8.981], [1.675, 0.043, 8.856], [8.517, 4.153, 8.358], [9.757, 8.275, 7.402], [2.667, 0.768, 7.819], [8.033, 9.62, 10.288], [6.648, 1.688, 11.098], [5.302, 1.884, 11.985], [6.628, 7.547, 6.556], [4.864, 5.839, 9.699], [1.795, 0.928, 11.954], [3.936, 2.175, 9.838], [6.182, 9.55, 14.15], [4.367, 3.67, 6.273], [4.453, 8.059, 11.873], [6.898, 8.653, 15.324], [9.318, 4.468, 12.436], [8.155, 4.114, 11.388], [0.228, 1.459, 12.312], [2.022, 5.938, 6.105], [6.277, 7.185, 8.123], [9.476, 9.742, 11.181], [3.202, 4.806, 6.138], [3.911, 0.792, 6.808], [8.727, 9.536, 7.32], [6.477, 2.451, 9.656], [3.847, 7.892, 7.874], [0.734, 0.12, 15.408], [3.892, 2.138, 5.85], [4.679, 3.568, 7.862], [0.535, 7.675, 8.208], [0.061, 2.708, 6.399], [7.969, 2.464, 11.613], [7.195, 4.681, 5.901], [7.486, 8.92, 6.488], [1.434, 8.998, 8.452], [0.747, 5.16, 5.388], [10.297, 7.476, 12.341], [3.81, 9.864, 6.027], [10.497, 7.322, 9.71], [8.075, 7.993, 10.53], [5.031, 10.465, 14.8], [2.524, 2.377, 11.941], [7.202, 4.192, 7.438], [10.064, 4.243, 6.05], [1.381, 4.233, 14.338], [5.228, 5.368, 11.234], [5.148, 2.332, 8.791], [7.341, 6.294, 5.839], [0.371, 0.977, 8.655], [3.978, 2.664, 11.373], [1.927, 0.182, 10.488], [2.702, 7.331, 5.516], [9.688, 4.899, 7.501], [8.979, 2.593, 8.475], [5.714, 4.137, 5.423], [4.966, 6.56, 12.239], [4.164, 4.226, 11.569], [8.519, 4.644, 9.885], [9.943, 1.676, 7.523], [5.398, 8.899, 12.872], [5.21, 1.019, 7.804], [2.862, 8.131, 12.05], [9.964, 0.788, 23.77], [1.196, 9.606, 18.352], [8.775, 1.977, 14.201], [1.214, 3.181, 21.754], [2.967, 4.598, 22.235], [1.214, 1.936, 23.342], [8.22, 7.18, 23.345], [9.979, 5.805, 17.778], [6.466, 4.599, 22.234], [8.368, 3.101, 19.626], [9.789, 9.559, 20.055], [8.11, 8.262, 19.64], [7.681, 7.138, 17.809], [2.878, 0.306, 18.452], [8.26, 4.589, 18.19], [8.226, 8.43, 21.762], [2.561, 0.178, 13.148], [1.216, 5.709, 21.954], [9.967, 9.844, 22.248], [1.218, 8.43, 21.762], [1.169, 2.991, 19.608], [9.767, 7.782, 16.441], [9.97, 8.477, 23.724], [2.966, 8.479, 23.718], [8.215, 1.933, 23.34], [2.964, 3.231, 23.71], [2.95, 7.059, 19.889], [6.47, 5.636, 18.551], [9.965, 3.229, 23.715], [4.715, 0.46, 21.951], [1.032, 4.278, 17.91], [4.399, 1.678, 17.934], [6.455, 9.593, 20.036], [8.043, 9.652, 17.939], [4.67, 8.174, 19.645], [2.997, 5.579, 18.288], [4.717, 5.713, 21.947], [6.524, 1.828, 19.566], [6.463, 3.23, 23.706], [2.974, 4.319, 19.928], [2.964, 9.847, 22.244], [10.017, 0.376, 18.406], [2.97, 6.036, 23.763], [9.822, 7.068, 19.446], [8.218, 0.457, 21.956], [1.292, 1.674, 17.91], [6.588, 3.951, 15.775], [8.702, 1.956, 17.9], [2.965, 0.79, 23.766], [10.031, 4.305, 20.112], [1.213, 0.458, 21.957], [4.713, 3.186, 21.751], [6.465, 9.848, 22.243], [10.048, 1.774, 19.93], [6.467, 6.036, 23.762], [4.718, 6.697, 18.114], [8.221, 3.181, 21.754], [8.218, 5.71, 21.951], [1.627, 3.289, 16.055], [4.718, 2.856, 19.693], [4.714, 1.936, 23.336], [4.718, 7.183, 23.341], [9.966, 6.034, 23.767], [9.967, 4.596, 22.239], [0.168, 9.745, 14.106], [1.217, 7.181, 23.346], [6.535, 4.305, 20.162], [6.468, 8.478, 23.715], [3.022, 9.573, 20.108], [4.716, 8.435, 21.759], [6.463, 0.79, 23.764], [1.171, 8.07, 19.614], [3.433, 2.184, 15.326], [9.809, 3.756, 15.837], [2.915, 1.757, 19.925], [0.86, 1.694, 14.958], [4.928, 3.01, 16.369], [3.402, 0.5, 14.672], [6.3, 0.345, 18.207], [6.927, 0.114, 10.862], [8.055, 8.358, 16.557], [5.091, 4.125, 18.167], [6.52, 1.444, 16.509], [1.384, 6.755, 17.976], [2.26, 10.241, 15.874], [10.005, 0.018, 16.43], [4.668, 9.62, 18.126], [7.448, 10.289, 13.416], [9.604, 6.399, 15.923], [6.699, 4.784, 11.585], [10.256, 3.321, 13.756], [9.279, 0.283, 13.118], [6.451, 7.023, 20.03], [8.126, 2.673, 16.086], [1.502, 7.654, 13.548]]}, "structure_after_r2SCAN": {"cell_angstrom": [10.5, 10.5, 29.0], "elements": "O O O Si O O Si O O Si Si Si O O Si Si O Si O Si O Si Si Si O O Si O Si O O O Si Si O O Si O O Si O O Si O O O O O O O O O O Si O Si Si O O Si O O O O O O O O Si O O O O O O O Hf Hf Hf Hf Hf Hf O Hf O Hf O O O O Hf O Hf O O O Hf O O Hf O O O O O O Hf Hf O O O O Hf Hf O O O O O O O O O O Hf O O O O O Hf Hf Hf Hf O Hf O Hf O O O O O Hf O O O O Sn Al Sn O Al O O O O O O O O O Sn Sn O Sn Sn", "tags": "10010000100000111011110111110010001010000100001011110011000110000111010121122221211111121222112222112211111121212121211121222121221122221212122111111111111111111111111", "positions_angstrom": [[3.355, 4.383, 16.353], [1.394, 6.51, 7.488], [8.62, 4.161, 5.23], [9.666, 7.907, 10.968], [8.257, 10.079, 8.77], [5.277, 7.773, 5.702], [3.845, 8.242, 6.27], [9.301, 0.424, 6.668], [4.83, 8.338, 10.248], [4.896, 7.31, 8.981], [1.675, 0.043, 8.856], [8.517, 4.153, 8.358], [9.757, 8.275, 7.402], [2.667, 0.768, 7.819], [8.022, 9.609, 10.278], [6.659, 1.686, 11.083], [5.326, 1.903, 11.986], [6.628, 7.547, 6.556], [4.868, 5.842, 9.701], [1.838, 0.926, 11.91], [3.946, 2.182, 9.845], [6.23, 9.529, 14.047], [4.367, 3.67, 6.273], [4.439, 8.051, 11.849], [6.96, 8.576, 15.15], [9.345, 4.458, 12.388], [8.159, 4.109, 11.367], [0.262, 1.452, 12.227], [2.022, 5.938, 6.105], [6.277, 7.185, 8.123], [9.484, 9.71, 11.148], [3.202, 4.806, 6.138], [3.911, 0.792, 6.808], [8.727, 9.536, 7.32], [6.482, 2.452, 9.644], [3.847, 7.892, 7.874], [0.819, 0.08, 15.26], [3.892, 2.138, 5.85], [4.679, 3.568, 7.862], [0.535, 7.675, 8.208], [0.061, 2.708, 6.399], [7.988, 2.46, 11.574], [7.195, 4.681, 5.901], [7.486, 8.92, 6.488], [1.434, 8.998, 8.452], [0.747, 5.16, 5.388], [10.246, 7.418, 12.33], [3.81, 9.864, 6.027], [10.489, 7.316, 9.704], [8.05, 7.982, 10.516], [5.099, 10.416, 14.763], [2.537, 2.386, 11.927], [7.202, 4.192, 7.438], [10.064, 4.243, 6.05], [1.472, 4.183, 14.142], [5.243, 5.374, 11.233], [5.148, 2.332, 8.791], [7.341, 6.294, 5.839], [0.371, 0.977, 8.655], [3.998, 2.68, 11.378], [1.96, 0.167, 10.465], [2.702, 7.331, 5.516], [9.688, 4.899, 7.501], [8.979, 2.593, 8.475], [5.714, 4.137, 5.423], [5.001, 6.575, 12.233], [4.171, 4.239, 11.574], [8.512, 4.662, 9.873], [9.943, 1.676, 7.523], [5.41, 8.942, 12.771], [5.21, 1.019, 7.804], [2.851, 8.067, 12.057], [10.031, 0.74, 23.529], [1.249, 9.59, 18.153], [8.844, 1.956, 14.098], [1.282, 3.134, 21.513], [3.034, 4.551, 21.994], [1.282, 1.888, 23.101], [8.287, 7.133, 23.104], [10.049, 5.77, 17.538], [6.534, 4.552, 21.994], [8.432, 3.066, 19.399], [9.844, 9.516, 19.83], [8.18, 8.216, 19.414], [7.781, 7.086, 17.58], [2.943, 0.266, 18.203], [8.316, 4.527, 17.922], [8.293, 8.382, 21.522], [2.645, 0.153, 13.055], [1.283, 5.661, 21.714], [10.034, 9.797, 22.007], [1.285, 8.383, 21.521], [1.238, 2.952, 19.384], [9.852, 7.763, 16.186], [10.038, 8.429, 23.484], [3.033, 8.431, 23.477], [8.283, 1.886, 23.099], [3.031, 3.183, 23.469], [3.01, 7.011, 19.656], [6.539, 5.599, 18.309], [10.032, 3.182, 23.474], [4.782, 0.413, 21.71], [1.123, 4.271, 17.704], [4.47, 1.636, 17.703], [6.514, 9.557, 19.796], [8.104, 9.618, 17.721], [4.738, 8.132, 19.407], [3.037, 5.568, 18.061], [4.785, 5.665, 21.706], [6.597, 1.786, 19.333], [6.531, 3.182, 23.465], [3.067, 4.278, 19.683], [3.031, 9.799, 22.003], [10.074, 0.343, 18.203], [3.038, 5.988, 23.522], [9.89, 7.031, 19.209], [8.285, 0.409, 21.715], [1.357, 1.662, 17.68], [6.643, 3.942, 15.51], [8.788, 1.927, 17.689], [3.033, 0.743, 23.525], [10.092, 4.274, 19.862], [1.281, 0.411, 21.716], [4.78, 3.139, 21.511], [6.532, 9.8, 22.003], [10.127, 1.737, 19.725], [6.535, 5.989, 23.522], [4.784, 6.649, 17.892], [8.289, 3.133, 21.513], [8.286, 5.662, 21.71], [1.724, 3.262, 15.88], [4.779, 2.816, 19.456], [4.781, 1.888, 23.095], [4.786, 7.135, 23.101], [10.034, 5.987, 23.527], [10.034, 4.548, 21.999], [0.278, 9.704, 13.947], [1.285, 7.134, 23.105], [6.609, 4.277, 19.922], [6.536, 8.431, 23.474], [3.097, 9.522, 19.858], [4.784, 8.387, 21.518], [6.53, 0.742, 23.523], [1.235, 8.035, 19.381], [3.514, 2.155, 15.138], [9.892, 3.768, 15.668], [2.98, 1.71, 19.689], [0.937, 1.65, 14.815], [5.019, 2.983, 16.147], [3.486, 0.459, 14.558], [6.36, 0.306, 17.976], [6.917, 0.112, 10.836], [8.149, 8.323, 16.351], [5.213, 4.057, 17.919], [6.608, 1.456, 16.323], [1.444, 6.75, 17.729], [2.341, 10.225, 15.77], [10.057, -0.046, 16.234], [4.739, 9.575, 17.885], [7.488, 10.301, 13.338], [9.71, 6.368, 15.678], [6.706, 4.772, 11.583], [10.334, 3.268, 13.618], [9.331, 0.254, 13.056], [6.523, 6.989, 19.789], [8.189, 2.724, 15.926], [1.473, 7.525, 13.515]]}, "run_times": ["melt and quench of 2 cells with the learned potential PET-MAD, 64 runs (167 atoms): 3,048 to 6,376 s each on 4 vCPUs (AMD EPYC, Intel Xeon).", "r²SCAN relaxation, 128 runs (167 atoms): 121 to 1,069 s each on 16 vCPUs (AMD EPYC, Intel Xeon).", "HSE06 single point, 2 runs (167 atoms): 649 to 962 s each on 16 vCPUs (Intel Xeon)."]}